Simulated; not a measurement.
{"title": "A matched pair for the selective deposition of HfO₂: HfCl₄, with aniline as the inhibitor, on Cu(111) and on InGaZnO₄", "precursor": "HfCl₄ [hafnium tetrachloride]", "inhibitor": "aniline", "co-reactant": "H₂O [water]", "series": ["Selective deposition: HfCl₄ [hafnium tetrachloride], after aniline, on two surfaces. The first is bare Cu(111), and the second is each member in turn"], "method": "Plane-wave PAW DFT, on periodic slabs. Learned potentials quenched any glass and proposed the poses and paths, and r²SCAN+rVV10 refined the lowest, so it gives the structures, bond lengths and charges. The other functionals' energies are single points on those structures, with hybrids only where the slab has a gap. A lower pose or path may exist, and only a few sorts of first reaction were searched. On a layer those were up to three sorts at what is left of the surface, and one attack on the inhibitor.", "known_errors": "Such calculations failed our test of whether they predict a measured selectivity. A kinetic rule, which we fixed beforehand, turned their energies into a call of growth on one surface, on the other, or with no selectivity. It was right for 22 of 50 published cases (44%), where always saying “no selectivity” is right for 25. Of the 25 selective cases it got 6 and had 3 backwards, and it called 9 of the other 25 selective. Where all the functionals agreed it was right for 19 of 38. On 24 further cases it got 11, as does that same guess. This tests the slabs, the energies and that rule together, and says nothing of any one energy's accuracy. The simpler comparisons of rates that are given here weren't tested themselves, and neither they nor the methods' agreement should be read as a forecast of whether or where a film grows. Each surface is one small, ideal patch, which is taken to stay as it is. A rate is that of the most reactive site that was found, however scarce, so a face with few such sites can seem as reactive as one with many. Steps, grain boundaries, dirt, later reactions, the precursor's decomposition in the gas and the growth of nuclei are left out, so a ratio of first steps' rates isn't a film's selectivity. This method's transition states missed our check against measurements: r²SCAN+rVV10 put 18 of 19, mostly of small molecules on silicon and metals, lower against the gas than experiments do, and was off by 0.38 eV on average (76% of their mean size, or 3.7 decades in a rate at 250 °C), and rev-vdW-DF2 by 0.30 eV (59%). A second check judged r²SCAN+rVV10's mean errors by pass marks that we fixed beforehand. Its measurements are mostly of small molecules, and its desorptions mostly of weakly bound ones, near 200 K. The 55 free-energy barriers to desorption from metals were 22% off, mostly too high, which passes, but is no better than guessing one value for all (rev-vdW-DF2 was 30% off, mostly too low, and misses). Without Au and Ag r²SCAN+rVV10's error is 32%, which would miss. The 31 on bare oxides and graphite were 18% off, which passes (rev-vdW-DF2 was 29% off, and misses). The 20 prefactors of desorption were 1.5 decades off, mostly too high, which only just passes, but is no better than guessing one value for all. The 16 free-energy barriers to a first reaction on metals were 26% off, mostly too low, which misses (rev-vdW-DF2 was 26% off, mostly too low, and misses). The 14 free-energy barriers to a layer's decomposition on metals were 51% off, mostly too high, which misses, and is no better than guessing one value for all (rev-vdW-DF2 was 50% off, and misses). The worst was four times too high, in a perfect layer that left its fragments no free site, and 3 more layers gave no value. The 10 chances that a precursor reacts at a collision were 4.2 decades off, too high in 8, which misses, and is no better than guessing one value for all (rev-vdW-DF2 was 4.0 decades off, too high in 8, and misses). About half of those references are our estimates from the dose that saturates a face, whereas the calculation is for its best site. The 12 chances that H₂ or CH₄ reacts at a collision with a metal were 1.6 decades off, too high in 12, which passes (rev-vdW-DF2 was 1.0 decades off, too high in 10, and passes). The 43 full layers' densities were 27% off, which misses. On metals the outcome was right for 42 of 43 molecules that react on heating, and 18 of 27 that leave whole, which misses. Another 5 of its slowest cases hadn't ended. No rate was checked for a precursor of Mo, Ru or Hf, on a native oxide, or for any precursor on a layer. The InGaZnO₄ slab isn't in its lowest form. The values here count from the slab as it was prepared, unless they say otherwise.", "definitions": "Energies are electronic ones, in eV, with no zero-point term. A binding energy, a top and a reaction energy count from the surface and the molecule apart, and are negative where they lie lower. A reaction's top is its highest saddle, or what stands in for one, and its products may lie higher still. Its barrier is that top above the whole molecule's bound state, as it's given. No barrier was searched between that state and the gas or a path's start, so the desorption barrier is taken as the binding's size. A reaction's values are those of the site where its path was followed, and its product may lie lower at another. A table of the fastest reaction's rates takes each method's own fastest at each temperature. But on a layer each reaction's way in from the gas was followed too, and gives the top where it's the harder step. A layer's loss counts from the intact layer, with any co-reactant apart. It's that of one of the better-held molecules, so a weaker one may go sooner, and the last ones later. A method that has no value for it is given r²SCAN+rVV10's in the fates. Those and the uptakes are a freshly dosed layer's, before any co-reactant. A star marks what is bound to the surface, and ·H a molecule or ligand that has taken up a hydrogen.", "rates": {"about": "Rates are by transition-state theory, from each named method's energies on r²SCAN+rVV10's structures, with a value for each temperature. The spread is the range of the methods' logarithms. rev-vdW-DF2 and optB88-vdW are close kin, so their agreement shows little. Gases are ideal, with their translation, rigid rotation, symmetry number and spin. Calculated vibrations are r²SCAN+rVV10's harmonic ones, of the whole molecule and of the surface's light atoms that it engages. A small imaginary one counts as real, and any under 50 cm⁻¹ is raised to that. Vibrations from the clean face are r²SCAN+rVV10's harmonic ones for the same sort of state without the inhibitor, so they leave out any entropy that crowding takes. Estimated vibrations come from a rule of ours, which turns a gas's rigid motions into soft vibrations and is fitted to calculated ones, so their prefactors are only typical ones. On 919 calculated states, most of them outside that fit, it misses the free energy's thermal part by 12% on average (about 13-fold in a rate at 280 °C), and by far more with bulky ligands, so it's shifted to match a like calculated state where there is one. Every site is taken to cover 0.2 nm², to match the calculated one, to ignore its neighbours and to trap each molecule that strikes it while it's empty. Desorption follows from that by detailed balance. “At once” marks a constant over kT/h, about 10¹³ s⁻¹, where this theory fails and no spread is given. A reaction's rate is how fast an unreacted site is converted for good, if that were its only reaction. A product can fall back until its by-product leaves, or until a further step uses it up, which is assumed to take a second. Only the time that a site spends unreacted is counted, so a rate can exceed that step's. A layer's group that leaves as a molecule counts as lost only once it's in the gas. An H atom that splits off an arriving molecule on a metal is assumed not to return. The rate includes the wait for a molecule, so it can't exceed the collisions, and methods that all reach that limit may still differ on the barrier. Tunnelling, other conformers and a weakly bound molecule's free gliding are left out, so the spread isn't the whole error. These are single steps on an ideal face, and not rates of growth.", "celsius": [150, 250, 350], "pressures_Pa": {"inhibitor": 100, "co-reactant": 100}}, "surfaces": {"Cu(111)": {"is": "bare Cu(111)", "work_function_eV": {"r²SCAN+rVV10": 4.93}}, "InGaZnO₄": {"is": "amorphous InGaZnO₄ with 6.9 OH per nm²", "note": "This is one patch of 1.2 nm² of one glass, whose sites differ from each other and from other patches'.", "slab's_band_edges_from_the_vacuum_eV": {"r²SCAN+rVV10": {"highest_filled": -5.87, "lowest_empty": -3.96}, "HSE06-D3(BJ)": {"highest_filled": -6.7, "lowest_empty": -3.64}}}}, "precursor_on_the_clean_surfaces": {"Cu(111)": {"cell": "0.88 nm², 64 atoms before the gas, 4×4 k-points and 510 eV", "whole_molecule": {"held_by": "4 bonds between its Hf and the face's Cu and 3 bonds between its Cl and the face's Cu", "shortest_distances_Å": {"its Hf to the face's Cu": 2.51, "its Cl to the face's Cu": 2.43}, "its_most_stretched_bond": "Hf–Cl, by 8%", "bader_charge_of_the_bound_molecule_e": -0.3, "binding_energy_eV": {"r²SCAN+rVV10": -1.24, "rev-vdW-DF2": -0.72, "optB88-vdW": -0.78, "spread": "0.52 eV (42%)"}, "vibrations": "calculated", "desorption": {"log10_prefactor_per_second_at_250_C": 16.5, "log10_rate_constant_per_second": {"r²SCAN+rVV10": [3.0, 5.6, 7.4], "rev-vdW-DF2": [9.2, 10.6, 11.6], "optB88-vdW": [8.5, 10.1, 11.1], "spread": [6.2, 5.0, 4.2]}}}, "fastest_reaction_by_r²SCAN+rVV10_at_250_C": {"equation": "HfCl₄ → HfCl₃* + Cl*", "doubts": ["Some of these results are doubtful; see the notes after them."], "sort": "scission of its Hf–Cl bond", "lengths_at_its_top_Å": {"Hf–Cl, parting": 2.95}, "bader_charge_of_the_gas's_atoms_at_its_end_e": -0.21, "reaction_energy_eV": {"r²SCAN+rVV10": -1.19, "rev-vdW-DF2": -0.71, "optB88-vdW": -0.77, "spread": "0.48 eV (40%)"}, "vibrations": "calculated", "log10_prefactor_per_second_at_250_C": 12.8, "notes_on_the_results": {"doubts": ["By r²SCAN+rVV10 at 250 °C its product mostly falls back, so its rate rests on the assumed further step, and would be higher if that is quicker, as when its parts move apart on the metal or one of them desorbs."]}}}, "InGaZnO₄": {"cell": "1.16 nm², 105 atoms before the gas, 1×1 k-points and 540 eV", "doubts": ["Some of these results are doubtful; see the notes after them."], "whole_molecule": {"held_by": "2 bonds between its Hf and the face's O, 1 bond between its Cl and the face's Ga, 1 bond between its Cl and the face's Zn and 3 hydrogen bonds between its Cl and the face's H", "shortest_distances_Å": {"its Hf to the face's O": 1.91, "its Cl to the face's Ga": 2.29, "its Cl to the face's Zn": 2.53}, "its_most_stretched_bond": "Hf–Cl, by 23%", "bader_charge_of_the_bound_molecule_e": -0.15, "binding_energy_eV": {"r²SCAN+rVV10": -3.34, "rev-vdW-DF2": -2.81, "optB88-vdW": -3.08, "HSE06-D3(BJ)": -3.43, "ωB97M-V": -3.44, "spread": "0.63 eV (19%)"}, "vibrations": "calculated", "desorption": {"log10_prefactor_per_second_at_250_C": 18.7, "log10_rate_constant_per_second": {"r²SCAN+rVV10": [-19.9, -12.5], "rev-vdW-DF2": [-13.7, -3.3], "optB88-vdW": [-16.9, -10.1, -5.5], "HSE06-D3(BJ)": [-21.0, -13.4, -8.3], "ωB97M-V": [-21.1, -13.5, -8.3]}}}, "fastest_reaction_by_r²SCAN+rVV10_at_250_C": {"equation": "O–H* + HfCl₄ → O–HfCl₃* + HCl", "doubts": ["Its top is the highest structure on the lowest way through all that DFT's search calculated, and may be no true saddle.", "Some of these results are doubtful; see the notes after them."], "sort": "exchange of its Cl with the face's O–H", "lengths_at_its_top_Å": {"O–H, parting": 1.26, "H–Cl, forming": 1.5, "Hf–O, forming": 1.89}, "reaction_energy_with_the_by_product_in_the_gas_eV": {"r²SCAN+rVV10": -1.7, "rev-vdW-DF2": -1.29, "optB88-vdW": -1.5, "HSE06-D3(BJ)": -1.79, "ωB97M-V": -1.83, "spread": "0.54 eV (32%)"}, "desorption_barrier_of_the_by_product_eV": {"r²SCAN+rVV10": 0.35, "rev-vdW-DF2": 0.32, "optB88-vdW": 0.37, "HSE06-D3(BJ)": 0.35, "ωB97M-V": 0.25, "spread": "0.12 eV (34%)"}, "vibrations": "calculated", "log10_prefactor_per_second_at_250_C": 12.9, "notes_on_the_results": {"doubts": ["An approximate top stands in for its transition state, so its rate is rough."]}}, "other_reactions": [{"equation": "HfCl₄ → HfCl₃* + Cl*", "doubts": ["Some of these results are doubtful; see the notes after them."], "r²SCAN+rVV10": {"reaction_energy_eV": -3.26}, "notes_on_the_results": {"doubts": ["Its top has no imaginary vibration among the atoms that were moved, so it's very flat, or needs more of the face to move.", "A path with a saddle 0.15 eV lower was passed over, for its poorer product or its other stages.", "Its reaction energy is that of a lower form of the product, to which no way was calculated."]}}], "notes_on_the_results": {"doubts": ["The face has rearranged under the bound molecule, in that 3 of its Zn–O and 1 of its O–H bonds parted. The binding includes that, and no barrier to it was searched for.", "The bound molecule has a bond far longer than in the gas (Hf–Cl, by 23%), so it's only loosely called whole."]}}}, "inhibitor_on_the_clean_surfaces": {"Cu(111)": {"cell": "0.88 nm², 64 atoms before the gas, 4×4 k-points and 510 eV", "whole_molecule": {"held_by": "1 bond between its N and the face's Cu", "shortest_distances_Å": {"its N to the face's Cu": 2.21}, "bader_charge_of_the_bound_molecule_e": 0.06, "binding_energy_eV": {"r²SCAN+rVV10": -1.18, "rev-vdW-DF2": -0.86, "optB88-vdW": -0.96, "spread": "0.32 eV (27%)"}, "vibrations": "calculated", "desorption": {"log10_prefactor_per_second_at_250_C": 17.2, "log10_rate_constant_per_second": {"r²SCAN+rVV10": [4.3, 6.8, 8.4], "rev-vdW-DF2": [8.1, 9.8, 11.0], "optB88-vdW": [6.9, 8.9, 10.2], "spread": [3.8, 3.0, 2.6]}}}, "fastest_reaction_by_r²SCAN+rVV10_at_250_C": {"equation": "aniline → NHPh* + H*, by N–H scission", "doubts": ["Some of these results are doubtful; see the notes after them."], "sort": "scission of its N–H bond", "lengths_at_its_top_Å": {"N–H, parting": 1.62}, "bader_charge_of_the_gas's_atoms_at_its_end_e": -0.78, "reaction_energy_eV": {"r²SCAN+rVV10": -0.78, "rev-vdW-DF2": -0.26, "optB88-vdW": -0.29, "spread": "0.52 eV (67%)"}, "vibrations": "calculated", "log10_prefactor_per_second_at_250_C": 12.5, "notes_on_the_results": {"doubts": ["By r²SCAN+rVV10 at 250 °C its H could return within a second, so its rate holds only if that H is carried off.", "Its reaction energy is that of a lower form of the product, to which no way was calculated."]}}, "other_reactions": [{"equation": "aniline → C₆H₆N* + H*, by C–H scission", "r²SCAN+rVV10": {"reaction_energy_eV": -0.48}}]}, "InGaZnO₄": {"cell": "1.16 nm², 105 atoms before the gas, 1×1 k-points and 540 eV", "whole_molecule": {"held_by": "1 bond between its N and the face's Ga and 1 hydrogen bond between its H and the face's O", "shortest_distances_Å": {"its N to the face's Ga": 2.26, "its H to the face's O": 1.95}, "bader_charge_of_the_bound_molecule_e": 0.09, "binding_energy_eV": {"r²SCAN+rVV10": -1.28, "rev-vdW-DF2": -0.99, "optB88-vdW": -1.17, "HSE06-D3(BJ)": -1.2, "ωB97M-V": -1.28, "spread": "0.29 eV (23%)"}, "vibrations": "calculated", "desorption": {"log10_prefactor_per_second_at_250_C": 18.4, "log10_rate_constant_per_second": {"r²SCAN+rVV10": [4.7, 7.4, 9.1], "rev-vdW-DF2": [8.2, 10.2, 11.5], "optB88-vdW": [8.5], "HSE06-D3(BJ)": [5.6, 8.1, 9.7], "ωB97M-V": [4.7, 7.3, 9.1]}}}, "fastest_reaction_by_r²SCAN+rVV10_at_250_C": {"equation": "OH* + aniline → NHPh* + H₂O", "doubts": ["Some of these results are doubtful; see the notes after them."], "sort": "condensation of its N–H with the face's O–H group", "lengths_at_its_top_Å": {"N–H, parting": 1.01, "H–O, forming": 2.07, "Ga–N, forming": 2.8}, "reaction_energy_with_the_by_product_in_the_gas_eV": {"r²SCAN+rVV10": 0.25, "rev-vdW-DF2": 0.36, "optB88-vdW": 0.27, "HSE06-D3(BJ)": 0.12, "spread": "0.24 eV (96%)"}, "desorption_barrier_of_the_by_product_eV": {"r²SCAN+rVV10": 1.1, "rev-vdW-DF2": 0.91, "optB88-vdW": 0.97, "HSE06-D3(BJ)": 0.93, "spread": "0.19 eV (17%)"}, "vibrations": "calculated", "log10_prefactor_per_second_at_250_C": 13.3, "notes_on_the_results": {"doubts": ["Its rate has the by-product leave before the product takes its settled form. If the two go together, the reaction may last more readily than its rate says, by up to 2.1 decades in r²SCAN+rVV10 at 250 °C."]}}, "other_reactions": [{"equation": "aniline → NHPh* + H*, by N–H scission", "r²SCAN+rVV10": {"reaction_energy_eV": -1.29}, "notes_on_the_results": {"doubts": ["At 250 °C its product mostly falls back."]}}]}}, "inhibitor_layers": {"Cu(111)": {"form": "a layer of C₆H₆N from aniline, held by N–Cu bonds (aniline → C₆H₆N* + ½ H₂)", "height_Å": 6.4, "bonds_to_the_face": {"N–Cu": {"for_each_molecule": 2.0, "mean_Å": 2.04}}, "share_of_the_face_hidden_from_above": 1.0, "widest_opening_from_above_Å": 0.1, "widest_opening_with_one_missing_Å": 1.8, "energy_of_adding_the_first_eV": {"r²SCAN+rVV10": -0.46, "rev-vdW-DF2": -0.1, "optB88-vdW": -0.18, "spread": "0.36 eV (78%)"}, "loss_by_H₂O": {"equation": "C₆H₆N* + H₂O → aniline + OH*", "doubts": ["Some of these results are doubtful; see the notes after them."], "reaction_energy_with_the_by_product_in_the_gas_eV": {"r²SCAN+rVV10": 0.24, "rev-vdW-DF2": 0.18, "optB88-vdW": 0.34, "spread": "0.16 eV (67%)"}, "the_same_with_the_product_settled_to_a_lower_form_which_the_rates_do_not_use_eV": {"r²SCAN+rVV10": 0.1, "rev-vdW-DF2": 0.03, "optB88-vdW": 0.17, "spread": "0.14 eV (140%)"}, "vibrations": "calculated", "log10_rate_per_molecule_per_second": {"r²SCAN+rVV10": [0.7, 0.9, 1.0], "rev-vdW-DF2": [-0.9, -0.4, 0.0], "optB88-vdW": [-0.5, 0.0, 0.3], "spread": [1.6, 1.3, 1.0]}, "notes_on_the_results": {"doubts": ["The layer is crowded, in that its weakest molecule gains 0.6 eV less than a lone one in r²SCAN+rVV10. Any one molecule's loss can relieve that, so a fast loss may only thin the layer."]}}, "notes_on_the_results": {"doubts": ["At 200 °C, with the inhibitor at 100 Pa and what it gives off at 0.1 Pa, this layer's free energy is about 1.2 eV a cell above that of the clean face, by r²SCAN+rVV10 and a lone molecule's thermal terms. So it would fill only with more of the inhibitor, or less of that gas."]}}, "InGaZnO₄": {"form": "a layer of C₆H₆N from aniline, held by N–Ga bonds, in place of some of the face's OH (aniline + OH* → C₆H₆N* + H₂O)", "doubts": ["Some of these results are doubtful; see the notes after them."], "molecules_in_the_cell": 5, "molecules_per_nm2": 4.3, "height_Å": 4.6, "bonds_to_the_face": {"N–Ga": {"for_each_molecule": 0.6, "mean_Å": 1.88}, "N–Zn": {"for_each_molecule": 0.4, "mean_Å": 1.96}, "N–In": {"for_each_molecule": 0.4, "mean_Å": 2.22}}, "hydrogen_bonds": {"the face's O–H to its N": {"for_each_molecule": 0.2, "mean_Å": 2.11}}, "share_of_the_face_hidden_from_above": 0.92, "widest_opening_from_above_Å": 2.0, "widest_opening_with_one_missing_Å": 2.6, "face's_protons_left_in_the_cell": {"O–H": 3}, "energy_of_adding_the_first_eV": {"r²SCAN+rVV10": -0.31, "rev-vdW-DF2": -0.26, "optB88-vdW": -0.41, "HSE06-D3(BJ)": -0.46, "spread": "0.20 eV (65%)"}, "loss_by_heat": {"equation": "C₆H₆N* + H* → aniline", "doubts": ["Some of these results are doubtful; see the notes after them."], "reaction_energy_with_the_by_product_in_the_gas_eV": {"r²SCAN+rVV10": 1.36, "rev-vdW-DF2": 1.39, "optB88-vdW": 1.62, "HSE06-D3(BJ)": 1.48, "spread": "0.26 eV (19%)"}, "vibrations": "calculated", "log10_rate_per_molecule_per_second": {"r²SCAN+rVV10": [-3.4, -0.2, 2.0], "rev-vdW-DF2": [-2.7, 0.4, 2.5], "optB88-vdW": [-3.5, -0.3, 1.9], "HSE06-D3(BJ)": [-4.5, -1.1, 1.3], "spread": [1.8, 1.5, 1.2]}, "notes_on_the_results": {"doubts": ["The layer is crowded, in that its weakest molecule gains 0.5 eV less than a lone one in r²SCAN+rVV10. Any one molecule's loss can relieve that, so a fast loss may only thin the layer."]}}, "notes_on_the_results": {"doubts": ["Its first molecule's energy is -0.31 eV in r²SCAN+rVV10, where the separate calculation of its reactions on the clean face gave +0.25, at another site or in another pose or cell."]}}}, "precursor_on_a_full_layer": {"InGaZnO₄": {"note": "These take the layer as given, though r²SCAN+rVV10 doesn't show it to stay at 350 °C.", "cell": "1.16 nm², with 160 atoms in the slab and its layer, 1×1 k-points and a cutoff of 540 eV", "whole_molecule": {"held_by": "no bond or hydrogen bond, going by distances", "shortest_distances_Å": {"its Hf to an inhibitor's C": 2.99}, "height_of_its_Hf_above_the_undisturbed_layer's_highest_heavy_atom_Å": 0.9, "bader_charge_of_the_bound_molecule_e": -0.06, "binding_energy_eV": {"rev-vdW-DF2": -0.44, "optB88-vdW": -0.67, "HSE06-D3(BJ)": -0.67}, "vibrations": "estimated", "desorption": {"log10_prefactor_per_second_at_250_C": 16.5, "log10_rate_constant_per_second": {"r²SCAN+rVV10": [11.1, 12.1, 12.8], "rev-vdW-DF2": [12.6, "at once", "at once"], "optB88-vdW": [9.8, 11.1, 11.9], "HSE06-D3(BJ)": [9.8, 11.1, 12.0], "spread": [2.8, null, null]}}}, "fastest_reaction_by_r²SCAN+rVV10_at_250_C": {"equation": "[C₆H₆N]* + HfCl₄ → Cl* + [C₆H₆N]HfCl₃, where the inhibitor's group is in square brackets", "sort": "an attack at the N that anchors the inhibitor, with a ligand going to the face's Ga", "lengths_at_its_top_Å": {"Hf–Cl, parting": 2.38, "Hf–N, forming": 2.97, "Cl–Ga, forming": 3.61}, "reaction_energy_with_the_by_product_in_the_gas_eV": {"r²SCAN+rVV10": 0.32, "rev-vdW-DF2": 0.3, "optB88-vdW": 0.45, "HSE06-D3(BJ)": 0.35, "spread": "0.15 eV (47%)"}, "desorption_barrier_of_the_by_product_eV": "The products lie under 0.1 eV higher apart than where the path ended, which may be a strained state.", "vibrations": "calculated and estimated", "log10_prefactor_per_second_at_250_C": 11.5}, "other_reactions": [{"equation": "HfCl₄ → HfCl₃* + Cl*", "doubts": ["Some of these results are doubtful; see the notes after them."], "r²SCAN+rVV10": {"reaction_energy_eV": 0.12}, "notes_on_the_results": {"doubts": ["At 250 °C its product mostly falls back.", "Its saddle wasn't followed down to the reactants and the products."]}}]}}, "precursor_on_a_layer_with_one_molecule_missing": {"Cu(111)": {"note": "These take the layer as given, though r²SCAN+rVV10 doesn't show it to stay at 350 °C.", "not_searched": ["The products of scission of its Hf–Cl bond didn't keep their bonds as DFT relaxed them."], "whole_molecule": {"held_by": "no bond or hydrogen bond, going by distances", "shortest_distances_Å": {"its Hf to an inhibitor's H": 3.23}, "height_of_its_Hf_above_the_undisturbed_layer's_highest_heavy_atom_Å": 3.1, "bader_charge_of_the_bound_molecule_e": -0.01, "binding_energy_eV": {"r²SCAN+rVV10": -0.38, "rev-vdW-DF2": -0.32, "optB88-vdW": -0.5, "spread": "0.18 eV (47%)"}, "vibrations": "estimated", "desorption": {"log10_rate_constant_per_second": {"r²SCAN+rVV10": ["at once", "at once", "at once"], "rev-vdW-DF2": ["at once", "at once", "at once"], "optB88-vdW": [11.8, 12.8, "at once"]}}}}, "InGaZnO₄": {"note": "These take the layer as given, though r²SCAN+rVV10 doesn't show it to stay at 350 °C.", "cell": "1.16 nm², with 149 atoms in the slab and its layer, 1×1 k-points and a cutoff of 540 eV", "doubts": ["Some of these results are doubtful; see the notes after them."], "whole_molecule": {"held_by": "bonding of its Hf to the face's O and hydrogen bonding of its Cl to the face's H", "shortest_distances_Å": {"its Cl to the face's H": 2.27, "its Hf to the face's O": 2.19}, "height_of_its_Hf_above_the_undisturbed_layer's_highest_heavy_atom_Å": -1.0, "bader_charge_of_the_bound_molecule_e": -0.11, "binding_energy_eV": {"r²SCAN+rVV10": -1.27, "rev-vdW-DF2": -1.04, "optB88-vdW": -1.32, "HSE06-D3(BJ)": -1.38, "spread": "0.34 eV (27%)"}, "vibrations": "estimated", "desorption": {"log10_prefactor_per_second_at_250_C": 18.9, "log10_rate_constant_per_second": {"r²SCAN+rVV10": [3.3, 6.3, 8.3], "rev-vdW-DF2": [5.9, 8.4, 10.1], "optB88-vdW": [2.7, 5.8, 7.9], "HSE06-D3(BJ)": [1.9, 5.2, 7.4], "spread": [4.0, 3.2, 2.7]}}}, "notes_on_the_results": {"doubts": ["Other bonds changed too, or an inhibitor was pushed up, and the energies include that."]}}}, "run_times": {"about": "Measured hours of all the calculations that this pair draws on, most of which other records share. A card is a GPU.", "programs": ["dft", "dft", "PET-MAD-S 1.6.0", "dft-python", "simple-dftd3 1.7"], "r²SCAN+rVV10": {"core_hours": 1095.67}, "rev-vdW-DF2": {"core_hours": 188.38}, "optB88-vdW": {"core_hours": 182.0}, "HSE06-D3(BJ)": {"core_hours": 137.89}, "ωB97M-V": {"core_hours": 116.99}, "searches, and other runs": {"core_hours": 833.21, "card_hours": 0.33}}}